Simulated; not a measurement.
{"formula": "Sc3MoRu4", "space_group": "R-3m", "property": "electric field gradients and quadrupole couplings", "method": {"name": "r²SCAN", "program": "dft", "known_error": "In our tests on 74 crystals, 83 quadrupole couplings of various elements lay typically 10% from the measured ones, and within 25% four times in five, though small ones can be far off."}, "notes": ["The gradients are for atoms at rest. Vzz is the tensor's principal value of largest size. A coupling is the size of eQVzz/h, for the isotope's tabulated quadrupole moment Q (Stone, IAEA, INDC(NDS)-0833, 2021). A site's number counts its element's sites in the structure's order."], "caution": "Some of these results are doubtful; see the notes after them.", "structure": {"cell": {"a": 4.478, "c": 21.885}, "sites": [["Sc", "3a", 0, 0, 0], ["Sc", "6c", 0, 0, 0.2513], ["Mo", "3b", 0, 0, 0.5], ["Ru", "6c", 0, 0, 0.1298], ["Ru", "6c", 0, 0, 0.3805]], "relaxed_in": "r²SCAN", "starting_structure": "a guess, made by putting other elements into another crystal's structure, and relaxing or resizing it with learned potentials"}, "values": {"sites": {"Sc1": {"Vzz_1e21_V_per_m2": 0.37, "asymmetry": 0.0, "Vzz_axis": "along c (towards a neighbouring Ru)", "isotope": "45Sc", "quadrupole_coupling_size_MHz": 1.98, "highest_NQR_line_MHz": 0.424}, "Sc2": {"Vzz_1e21_V_per_m2": -0.24, "asymmetry": 0.0, "Vzz_axis": "along c (towards a neighbouring Ru)", "isotope": "45Sc", "quadrupole_coupling_size_MHz": 1.27, "highest_NQR_line_MHz": 0.271}, "Mo": {"Vzz_1e21_V_per_m2": -1.05, "asymmetry": 0.0, "isotope": "95Mo", "quadrupole_coupling_size_MHz": 0.559, "highest_NQR_line_MHz": 0.168}, "Ru1": {"Vzz_1e21_V_per_m2": 0.74, "asymmetry": 0.0, "isotope": "101Ru", "quadrupole_coupling_size_MHz": 8.28, "highest_NQR_line_MHz": 2.49}, "Ru2": {"Vzz_1e21_V_per_m2": -0.39, "asymmetry": 0.0, "isotope": "101Ru", "quadrupole_coupling_size_MHz": 4.3, "highest_NQR_line_MHz": 1.29}}}, "ground_state": {"method": "r²SCAN", "program": "dft", "energy_above_hull_meV_per_atom": 0, "magnetic_order": "none"}, "notes_on_the_results": {"notes": ["At Mo, Ru1 and Ru2, a coarser mesh of k-points may change the gradient by up to a quarter, or by 0.04 × 10²¹ V/m² where it is small."]}, "run_times": {"this_property": ["r²SCAN single point with electric field gradients (8 atoms, 2,916 k-points): 13 s on 16 vCPUs (AMD EPYC).", "r²SCAN single point with electric field gradients (8 atoms, 1,372 k-points): 23 s on 4 vCPUs (AMD EPYC).", "Together these used 5.0 vCPU-minutes."]}}